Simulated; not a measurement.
{"formula": "Ag5Au5Zn2", "space_group": "C2/m", "property": "plasma frequency and Fermi velocity", "method": {"name": "r²SCAN", "program": "The DFT code and BoltzTraP2 26.3.1", "known_error": "In our tests on 28 metals, its plasma frequencies missed the measured ones by 13% in the median and were mostly too high, most of all in the magnets Fe and FeSn, at 1.7 and 2.6 times the measured."}, "notes": ["BoltzTraP2 interpolated the bands from 13002 irreducible k-points. The sums over the Fermi surface are at 300 K, without spin–orbit coupling. The plasma frequency is Drude's, unscreened. All electrons are taken to have one mean free path λ, which isn't calculated. Correlations that make electrons heavier are left out."], "structure": {"cell": {"a": 12.369, "b": 4.191, "c": 8.774, "beta": 117.24}, "sites": [["Ag", "2a", 0, 0, 0], ["Ag", "4i", 0.0871, 0, 0.7566], ["Ag", "4i", 0.1687, 0, 0.4978], ["Au", "2d", 0, 0.5, 0.5], ["Au", "4i", 0.2506, 0, 0.2268], ["Au", "4i", 0.4196, 0, 0.7571], ["Zn", "4i", 0.3377, 0, 0.9959]], "relaxed_in": "r²SCAN", "starting_structure": "a calculated one from the Alexandria database"}, "values": {"plasma_frequency_eV": 7.12, "rms_fermi_velocity_1e5_m_per_s": 11.3, "resistivity_times_mean_free_path_1e-16_ohm_m2": 11.5, "lowest_plasma_frequency_eV": 6.86, "highest_plasma_frequency_eV": 7.4, "resistivity_times_mean_free_path_along_best_axis_1e-16_ohm_m2": 10.8, "resistivity_times_mean_free_path_along_worst_axis_1e-16_ohm_m2": 12.4}, "ground_state": {"method": "r²SCAN", "program": "dft", "energy_above_hull_meV_per_atom": 22, "magnetic_order": "none"}, "notes_on_the_results": {"notes": ["The plasma frequency is 7.40 eV along [10−1], 7.08 along b and 6.86 at 21° from [101], with a root mean square of 7.12. On their own k-mesh, these sums have 0.26 states per eV and atom at the Fermi level.", "The resistivity times λ is 10.8 × 10⁻¹⁶ Ω m² at 17° from a, 11.3 along b and 12.4 at 17° from the normal to the ab plane, with a harmonic mean of 11.5."]}, "run_times": {"this_property": ["r²SCAN single point with band energies, 35 runs (12 atoms, 240 k-points): from 19 s (bands at 119 k-points) to 50 s (bands at 812 k-points) on 16 vCPUs, summing to 21 min.", "BoltzTraP2, band interpolation and Boltzmann transport, 4 runs (12 atoms, 5 bands): from 18 s (119 irreducible k-points) to 46 s (2,143 irreducible k-points) on 4 vCPUs (Intel Xeon), summing to 1.8 min.", "BoltzTraP2, band interpolation and Boltzmann transport, 2 runs (12 atoms, 5 bands): 94 s (6,282 irreducible k-points) and 9.6 min (13,002 irreducible k-points) on 32 vCPUs (AMD EPYC).", "Together these used 12 vCPU-hours."]}}